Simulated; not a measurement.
{"formula": "Ca2InGe2", "space_group": "P4/mbm", "property": "relaxed structure and formation energy", "method": {"name": "r²SCAN", "program": "dft", "known_error": "On alloys and other crystals with few anions or none in our tests, it missed measured formation enthalpies by 0.05 eV per atom and volumes by 1.5% on average. Its competing phases and elements may have used one too. Put on one zero, their energies agreed within 0.13 meV per atom in nine of ten, but about one magnetic run in fifty ended in another state."}, "notes": ["A learned potential took the relaxation's first steps, and DFT finished it. No distortion of lower symmetry was looked for, except any that an order of spins or orbitals brings, so the crystal may be unstable against one.", "The hull is built from a list of measured and predicted phases of these elements, in the same method. Most of those were relaxed by a learned potential and then loosely by DFT, which in a few left the potential's cell as it was.", "The states at the Fermi level are averaged over about 0.1 eV.", "The formation energy is relative to fcc Ca, tetragonal In and diamond Ge.", "Our list of phases has no other structure of this formula, so none was compared."], "values": {"formation_energy_eV_per_atom": -0.621, "energy_above_hull_meV_per_atom": 28, "cohesive_energy_eV_per_atom": 3.49, "band_gap_eV": 0.0, "states_at_fermi_level_per_eV_per_atom": 0.39, "unenhanced_sommerfeld_coefficient_mJ_per_K2_per_mol_of_atoms": 0.93, "density_g_per_cm3": 4.71, "volume_Å3_per_atom": 24.01, "magnetic_order": "none", "dimensions_of_bonding": 3, "is_polar": false, "nearest_neighbours_Å": {"Ge–Ge": 2.52, "In–Ge": 2.89, "Ca–Ge": 3.08}, "neighbours": {"Ca": "6 Ge (2 at 3.08 and 4 at 3.15 Å), 4 In at 3.52 Å and 5 Ca (1 at 3.60 and 4 at 3.80 Å)", "In": "4 Ge at 2.89 Å and 8 Ca at 3.52 Å", "Ge": "1 Ge at 2.52 Å, 2 In at 2.89 Å and 6 Ca (2 at 3.08 and 4 at 3.15 Å)"}, "lowest_mixture_of_other_formulas": [{"formula": "CaGe", "space_group": "Cmcm", "share_of_atoms": 0.4, "formation_energy_eV_per_atom": -0.757, "structure_is_from": "the Materials Project"}, {"formula": "CaGe2", "space_group": "R-3m", "share_of_atoms": 0.3, "formation_energy_eV_per_atom": -0.56, "structure_is_from": "the Materials Project"}, {"formula": "CaIn2", "space_group": "P6_3/mmc", "share_of_atoms": 0.3, "formation_energy_eV_per_atom": -0.594, "structure_is_from": "the Materials Project"}], "energy_above_that_mixture_meV_per_atom": 28}, "structure": {"cell": {"a": 7.283, "c": 4.528}, "sites": [["Ca", "4g", 0.1746, 0.6746, 0], ["In", "2b", 0, 0, 0.5], ["Ge", "4h", 0.3779, 0.8779, 0.5]], "relaxed_in": "r²SCAN", "before_relaxation": {"source": "a calculated one from the Alexandria database", "space_group": "P4/mbm", "cell": {"a": 7.359, "c": 4.539}, "sites": [["Ca", "4g", 0.174, 0.674, 0], ["In", "2b", 0, 0, 0.5], ["Ge", "4h", 0.3765, 0.8765, 0.5]]}}, "notes_on_the_results": {"notes": ["The relaxed crystal is itself among the listed phases, one from Alexandria.", "No moments survive from a start with parallel spins."]}, "run_times": {"relaxation_and_ground_state": ["The learned potential PET-MAD, first guess at the structure, which DFT may not use (10 atoms): 18 s on 4 vCPUs (Intel Xeon).", "r²SCAN single point, 4 runs (10 atoms): from 11 s (128 k-points, light settings) to 20 s (128 k-points, spin-polarised, light settings) on 4 vCPUs (AMD EPYC), summing to 59 s.", "r²SCAN relaxation (10 atoms, 160 k-points, 5 steps): 9 s on 16 vCPUs (AMD EPYC).", "r²SCAN single point with band energies (10 atoms, 180 k-points, bands at 118 k-points): 12 s on 16 vCPUs (AMD EPYC).", "Together these used 11 vCPU-minutes."]}}